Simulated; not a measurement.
{"formula": "Li2PtAl2", "space_group": "R-3m", "property": "relaxed structure and formation energy", "method": {"name": "r²SCAN", "program": "dft", "known_error": "On alloys and other crystals with few anions or none in our tests, it missed measured formation enthalpies by 0.05 eV per atom and volumes by 1.5% on average. Its competing phases and elements may have used any of our builds. Put on one zero, their energies agreed within 0.13 meV per atom in nine of ten, but about one magnetic run in fifty ended in another state."}, "notes": ["A learned potential took the relaxation's first steps, and DFT finished it. No distortion of lower symmetry was looked for, except any that an order of spins or orbitals brings, so the crystal may be unstable against one.", "The values with spin–orbit coupling rest on a further run, with no atom moved. All the others leave it out.", "The hull is built from a list of measured and predicted phases of these elements, in the same method. Most of those were relaxed by a learned potential and then loosely by DFT, which in a few left the potential's cell as it was.", "In our tests the cohesive energies of 22 transition metals missed by 0.4 eV per atom on average, and a compound carries its elements' errors in proportion.", "The states at the Fermi level are averaged over about 0.1 eV.", "The formation energy is relative to bcc Li, fcc Pt and fcc Al.", "Our list of phases has no other structure of this formula, so none was compared."], "structure": {"cell": {"a": 4.263, "c": 13.635}, "sites": [["Li", "6c", 0, 0, 0.1928], ["Pt", "3a", 0, 0, 0], ["Al", "6c", 0, 0, 0.3892]], "relaxed_in": "r²SCAN", "before_relaxation": {"source": "a guess, made by putting other elements into another crystal's structure, and relaxing or resizing it with learned potentials", "space_group": "R-3m", "cell": {"a": 4.274, "c": 13.588}, "sites": [["Li", "6c", 0, 0, 0.1938], ["Pt", "3a", 0, 0, 0], ["Al", "6c", 0, 0, 0.391]]}}, "values": {"formation_energy_eV_per_atom": -0.74, "energy_above_hull_meV_per_atom": 0, "cohesive_energy_eV_per_atom": 3.94, "band_gap_eV": 0.0, "states_at_fermi_level_per_eV_per_atom": 0.24, "unenhanced_sommerfeld_coefficient_mJ_per_K2_per_mol_of_atoms": 0.58, "density_g_per_cm3": 6.1, "volume_Å3_per_atom": 14.3, "magnetic_order": "none", "formation_energy_with_spin_orbit_eV_per_atom": -0.733, "band_gap_with_spin_orbit_eV": 0.0, "states_at_fermi_level_with_spin_orbit_per_eV_per_atom": 0.25, "dimensions_of_bonding": 3, "is_polar": false, "nearest_neighbours_Å": {"Li–Li": 2.56, "Pt–Al": 2.58}, "neighbours": {"Li": "3 Li at 2.56 Å, 1 Pt at 2.63 Å and 7 Al (1 at 2.68, 3 at 2.72 and 3 at 3.09 Å)", "Pt": "6 Al at 2.58 Å and 2 Li at 2.63 Å", "Al": "3 Pt at 2.58 Å, 7 Li (1 at 2.68, 3 at 2.72 and 3 at 3.09 Å) and 4 Al (3 at 2.89 and 1 at 3.02 Å)"}, "lowest_mixture_of_other_formulas": [{"formula": "Li3Pt2Al4", "space_group": "P-3m1", "share_of_atoms": 0.9, "formation_energy_eV_per_atom": -0.802, "structure_is_from": "Alexandria"}, {"formula": "Li", "share_of_atoms": 0.1}], "energy_above_that_mixture_meV_per_atom": -18}, "notes_on_the_results": {"notes": ["The relaxed crystal is itself among the listed phases, one built by analogy with a form of Li₂PtCd₂.", "No moments survive from a start with parallel spins."]}, "run_times": {"relaxation_and_ground_state": ["The learned potential PET-MAD, first guess at the structure, which DFT may not use (5 atoms): 10 s on 4 vCPUs (AMD EPYC).", "r²SCAN single point, 4 runs (5 atoms): from 4 s (1,600 k-points) to 7 s (448 k-points, spin-polarised, light settings) on 4 vCPUs, summing to 21 s.", "r²SCAN relaxation (5 atoms, 675 k-points, 6 steps): 6 s on 4 vCPUs (AMD EPYC).", "r²SCAN single point with band energies (5 atoms, 675 k-points, bands at 317 k-points): 5 s on 4 vCPUs (AMD EPYC).", "r²SCAN single point with density of states (5 atoms, 245 k-points, 1,960-point k-mesh for the density of states): 3 s on 4 vCPUs (AMD EPYC).", "r²SCAN+SOC single point with density of states (5 atoms, 245 k-points, 1,960-point k-mesh for the density of states): 10 s on 16 vCPUs (Intel Xeon).", "Together these used 5.7 vCPU-minutes."]}}